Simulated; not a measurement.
{"formula": "Cu2HfTe2S", "space_group": "C2/m", "property": "point defect", "of": {"defect": "S vacancy"}, "method": {"name": "r²SCAN supercell at one k-point, searched from several starting structures in PBEsol, corrected for its size, and set against HSE06's band edges", "program": "VASP 6.6.1, with our DFT code for the band edges and the permittivity, and pydefect 0.10.1 for the correction", "known_error": "Seven anion vacancies' levels were 0.6 eV from measured ones on average; formation energies were 0.5 eV off for Schottky and Frenkel pairs, nearly all in halides, and a like calculation of neutral oxygen vacancies was 0.8 eV off; those tests had no host whose gap r²SCAN closes."}, "notes": ["Charges from +2 to −2 were calculated, in a supercell of 48 atoms whose images lie 10.8 Å apart. There, at one mean-value k-point, away from Γ, VASP relaxed 13 defect structures with PBEsol, and then, with r²SCAN, the best at each charge that the defect held. A relaxation stops, often at its first step in the second functional, once it is predicted to gain under 4 meV more in the first or 8 meV in the second, and that gain is counted. One that runs out of steps may have up to 50 meV left. The size correction (after Kumagai and Oba) uses a static permittivity of 10 to 26 by axis, from our DFT code's perturbation theory with r²SCAN. That functional gives this crystal a direct gap of only 0.38 eV, so the permittivity is a rough one, from a coarse k-mesh that avoids the points of high symmetry.", "The remaining notes are on the crystal's structure and ground state.", "r²SCAN puts Cu's and Ag's filled d levels too high, so such a compound's gap is typically 0.6 to 1.1 eV too narrow, and can close."], "caution": "Some of these results are doubtful; see the notes after them.", "structure": {"cell": {"a": 20.422, "b": 3.977, "c": 7.238, "beta": 103.85}, "sites": [["Cu", "4i", 0.0536, 0, 0.1445], ["Cu", "4i", 0.2872, 0, 0.5806], ["Hf", "4i", 0.3565, 0, 0.9692], ["Te", "4i", 0.0689, 0, 0.7899], ["Te", "4i", 0.2511, 0, 0.2164], ["S", "4i", 0.403, 0, 0.6972]], "relaxed_in": "r²SCAN", "starting_structure": "a calculated one from the Open Quantum Materials Database"}, "values": {"host_band_gap_eV": 0.4, "stable_charges": [0], "transition_levels": [], "formation_energy_with_fermi_level_at_valence_band_top_eV": {"+2": 2.31, "+1": 2.49, "0": 2.29, "-1": 3.06}, "formation_energy_with_fermi_level_in_mid_gap_eV": 2.29, "growth_for_these_energies": {"favours_the_defect": "most", "chemical_potentials_from_elements_at_0_K_eV": {"S": -1.37}, "in_equilibrium_with": ["the phases into which the crystal would decompose, in its place", "elemental Cu", "solid Cu₇Te₄ from OQMD", "solid HfS₂ from the Materials Project", "solid Cu₂HfTe₃ from the Materials Project"]}}, "ground_state": {"method": "r²SCAN", "program": "our DFT code", "energy_above_hull_meV_per_atom": 53, "magnetic_order": "none"}, "notes_on_the_results": {"notes": ["Aligned by the mean electrostatic potential, HSE06's valence-band top lies 0.30 eV below r²SCAN's, and its conduction-band bottom 0.04 eV above r²SCAN's, whose gap is 0.06 eV with the supercell's settings. Spin–orbit coupling is left out, and may narrow that gap by up to a few tenths of an eV. Unless it is said below, a deep level stays put while those edges move, so its depth changes by that edge's shift.", "The defect is neutral at every Fermi level, with no level in the gap. No positive state was found to be stable in the gap (though the crossing (+2/0) lies only 0.01 eV inside the valence band). No negative state was found to be stable in the gap (though the crossing (0/−1) lies only 0.38 eV inside the conduction band).", "At a charge of 0, one Cu atom nearby moves 4.2 Å, into the empty site, and then has 4 Cu at 2.36 to 2.82 Å, 2 Te at 2.75 Å and 2 Hf at 2.78 to 3.14 Å.", "At a charge of +2 it or the atoms near it can rearrange, but the best such structure that was found misses being stable by 0.02 eV where it comes nearest: its 3 nearest Cu (at first 2.31 to 2.36 Å away) move by 0.5 to 0.7 Å outwards, and its nearest Hf (at first 2.38 Å away) moves about 0.45 Å outwards.", "These energies put the crystal 53 meV per atom above its competing phases of other formulas, so it is taken as level with them, which narrows the chemical potentials' range or fixes them.", "With the Fermi level at the valence-band top, the formation energy is 4.31 eV at a charge of −2. By these runs that charge is never stable, and in a larger cell the defect may not keep it.", "No growth is in equilibrium with so unstable a crystal. Its own atoms' chemical potentials are on average 0.05 eV higher than those that are used, and one element's may be many times that, which would shift the formation energies, but not the levels.", "At a charge of 0 it has in effect become Cu on S's site beside a vacancy of Cu. No barrier to that change was calculated, so a plain vacancy may persist, with other levels. Only the nearest neighbours are listed, so longer bonds may be left out."]}, "run_times": {"this_property": ["Our DFT code, r²SCAN single point, 2 runs (12 atoms): 11 s (36 k-points) and 32 s (150 k-points) on 4 vCPUs (Intel Xeon).", "Our DFT code, r²SCAN single point with band energies, 2 runs (12 atoms, 96 k-points): 9 s (bands at 31 k-points) and 17 s (bands at 138 k-points) on 16 vCPUs (Intel Xeon).", "Our DFT code, r²SCAN single point with band energies, 4 runs (12 atoms): from 24 s (96 k-points, bands at 13 k-points) to 30 s (96 k-points, bands at 26 k-points) on 4 vCPUs (Intel Xeon), summing to 1.8 min.", "Our DFT code, HSE06 single point with band energies, 3 runs (12 atoms, 80 k-points): from 5.5 min (bands at 2 k-points) to 8.9 min (bands at 10 k-points) on 16 vCPUs (Intel Xeon), summing to 21 min.", "Our DFT code, HSE06 single point (12 atoms, 80 k-points): 3.6 min on 16 vCPUs (Intel Xeon).", "Our DFT code, r²SCAN DFPT permittivity and Born charges with their ground state (12 atoms, 36 k-points): 6.4 min on 16 vCPUs (Intel Xeon).", "Our DFT code, r²SCAN DFPT Γ-point phonons with their ground state (12 atoms, 36 k-points): 25 min on 16 vCPUs (Intel Xeon).", "pydefect, finite-size charge corrections, 14 runs: 2 to 3 s each on 4 vCPUs (AMD EPYC), summing to 33 s.", "Its runs, timed or not, include those on the perfect crystal, and any on an element, but not those behind its hull of competing phases."]}}